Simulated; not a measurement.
{"film": "amorphous In–Ga–Zn oxide (In:Ga:Zn = 3:2:1)", "defect": "one H in an oxygen vacancy", "method": "Plane-wave PAW DFT in VASP 6.6.1, with the potentials In_d, Ga_d_GW, Zn, O and H, at 450 eV, in a periodic amorphous cell of about 72 metal atoms, made self-consistent at the one k-point (¼, ¼, ¼). Each run begins with a rough one in PBEsol, which in a charged cell gives a BRMIX warning, as it starts from neutral atoms. Every run is a single point at a structure that r²SCAN relaxed in our DFT code, in a cell that a learned potential had quenched. A defect's structure is a minimum from a search about one site. It needn't be the lowest there, nor its charge the stable one. The cell has one defect for about 100 O, and a uniform background cancels any charge. Its O are matched to the perfect film's by the least movement, which also names any vacant site, and a distance from the defect is from the nearest of that site and its H. r²SCAN and LAK are meta-GGAs, and HSE06 is a screened hybrid. A shift is a core electron's binding energy, as XPS sees it, less its element's mean in the perfect cell. An initial-state shift has no hole, and is that of the depth of r²SCAN's 1s level, for the metals too. A shift with the hole comes from the cost in total energy of taking an electron from one atom's O 1s, In 3d, Ga 2p or Zn 2p shell and out of the cell, while the valence electrons relax, without spin, and the atoms and the other core electrons are held. That cost less the 1s level's depth is set against its mean over eight O, or two atoms of that metal, drawn at random from the perfect cell, and the difference is added to the initial-state shift. A defect's cell is aligned with the perfect one on the levels of the half of the atoms that lie furthest from the defect. The atoms described are any hydroxyl's O, the nearest metal to any H on metal and, where electrons are trapped, the nearby metal or pair of metals whose spheres gain most s electrons in r²SCAN. Beside an H, those must also match the metals that hold the electrons in our DFT code. If that leaves no O or no metal, the most changed one is added, which is that within 4 Å whose 1s level the defect moves most, up or down. In, Ga and Zn count as bonded to O within 2.65, 2.35 and 2.5 Å, and to H within 2.45, 2.2 and 2.25, and H to O within 1.3.", "film's_making": "The film is modelled by 8 cubic, periodic and stoichiometric cells of 174 atoms, with no surface and no hydrogen of their own. A learned potential cooled each from a melt, at 10 K/ps from 1,900 to 700 K, at no pressure. r²SCAN relaxed the cells to zero pressure, though a cube keeps a shear stress of about 1 GPa, and aged them: it put a vacancy (neutral, and +2) or a proton at each O, or a hydride beside each metal atom, relaxed, undid that and relaxed again, and kept any form that was over 0.04 eV lower with no O–O or metal–metal bond. A wider search can still find lower ones. A sputtered or ALD film isn't made so, and its structure may differ.", "known_errors": "An initial-state shift can have the wrong sign beside a defect: in our first 450 or so defects, r²SCAN's hole added 0.4 to 1.0 eV at a hydroxyl, and took 0.3 to 1.0 eV from a metal with trapped electrons, 0.2 ± 0.1 from a hydride's metal and 0.1 ± 0.2 from an O beside a vacancy. Beside a charged defect that was alone, with no free carriers, the shifts would be roughly 0.2 eV higher for each positive charge and lower for each negative one, which can be 100% of them, and that isn't added. The few drawn atoms leave the zero of the shifts with a hole unsure by about 0.04 eV, or 8% of a shift of 0.5 eV. In five defects' cells, a cutoff of 600 eV or four k-points moved r²SCAN's shifts by at most 0.01 eV, or 2% of their mean size. Between gases, such shifts were within about 5% of those of PySCF with all electrons, though each metal had only two or three gases. No larger cell was tried, and no second code has repeated a film.", "lab_check": "Against hydroxyls' measured O 1s shifts in eight crystalline hydroxides and oxyhydroxides, r²SCAN's were 14% (0.16 eV) off on average, mostly too small, which passes our bar of 25%. LAK's and HSE06's were 12% off. In amorphous InGaZnO₄, ZnGa₂O₄ and ZnAl₂O₄, seven separations of O 1s from a metal's line, less the same in that metal's own oxide, were 92% (0.23 eV) off in r²SCAN, which misses that bar, though the sources themselves scatter by 0.1 to 0.3 eV. The shifts of metal–metal bonds in GaSe and InSe had the right sign and were 33% too small, but are too few for a test. No shift at a vacancy or a hydride was checked.", "series": "XPS shifts: single H atoms in oxygen vacancies in amorphous In–Ga–Zn oxide (In:Ga:Zn = 3:2:1)", "cell": {"name": "cell 2, site 82", "atoms_with_no_defect": "In36 Ga24 Zn12 O102", "side_Å": 13.08, "film's_density_g/cm³": 6.15}, "charge": "+1", "hydrogen_is": "H on metal", "metals_about_the_vacant_site_in_the_perfect_film": "In2Zn", "atoms_within_4_Å_of_the_defect_or_described_below,_by_their_numbers_in_this_cell,_xyz_in_Å": "the vacant site: 0.43 -0.54 0.44; H 173: 0.00 0.00 0.00; In 3: -0.24 -1.26 -1.22; Zn 67: 0.59 1.74 0.58; O 172: 0.00 -2.86 0.19; O 139: -1.30 1.80 1.00; In 1: -0.62 -2.31 2.05; O 107: 2.67 0.78 -0.02; O 142: -0.52 -0.45 2.91; O 162: 1.68 -0.95 -2.11; Ga 57: 3.05 -0.81 -0.79; O 87: -2.29 -0.51 -1.84; O 93: 0.84 2.81 -1.08; Ga 38: -1.73 0.90 2.53; O 166: 3.26 -2.41 0.08; O 72: 1.96 2.41 1.81; O 101: -0.15 1.14 -3.49; In 10: 1.76 -3.98 0.18; Ga 44: -0.34 2.82 -2.44; O 102: 3.56 -0.79 2.52; O 153: -2.10 2.37 -2.15; Zn 69: 1.84 0.87 -3.31; O 151: -1.08 -2.74 -2.64", "about_this_form": ["The film doesn't go back once this defect is undone, so its changes include a lasting rearrangement."], "atoms": [{"line": "O 1s of atom 153", "is": "the most changed O within 4 Å", "neighbours_(and_how_many_O_each_metal_has)": "Ga at 1.84 Å (4 O), Ga at 2.10 Å (5 O), In at 2.26 Å (5 O), In at 2.43 Å (6 O)", "from_the_defect_Å": 3.83, "in_the_perfect_film": "Ga at 1.82 Å (4 O), Ga at 1.97 Å (5 O), In at 2.22 Å (6 O)", "moved_from_there_Å": 0.3, "initial-state_shift_in_r²SCAN_eV": 0.35, "of_which_the_change_from_the_perfect_film_eV": 0.83, "shift_with_the_hole_eV": {"r²SCAN": 0.3, "LAK": 0.31, "HSE06": 0.35}}, {"line": "In 3d of atom 3", "is": "the nearest metal to an H on metal", "neighbours": "O at 2.14, 2.15, 2.22 and 2.27 Å; H at 1.77 Å; nearest metal Ga at 2.98 Å", "from_the_defect_Å": 1.77, "in_the_perfect_film": "O at 2.04, 2.13, 2.13, 2.22 and 2.24 Å; nearest metal Ga at 2.92 Å", "moved_from_there_Å": 0.27, "initial-state_shift_in_r²SCAN_eV": 0.98, "of_which_the_change_from_the_perfect_film_eV": 0.48, "shift_with_the_hole_eV": {"r²SCAN": 0.81, "LAK": 0.82, "HSE06": 0.85}}], "other_atoms_within_4_Å": {"columns": "the atom (and its neighbours), its distance from the defect in Å, its initial-state shift in r²SCAN, and the change in that from the perfect film, in eV", "rows": ["Zn 67 (4 O and 1 H, was 5 O) 1.93 0.15 0.78", "O 172 (In3, was In4) 2.37 0.75 0.23", "O 139 (InGaZn) 2.43 -0.23 0.50", "In 1 (4 O, was 5 O) 2.61 0.24 0.64", "O 107 (In2GaZn) 2.64 0.00 0.38", "O 142 (InGaZn) 2.65 0.15 0.81", "O 162 (In2GaZn) 2.86 1.06 0.09", "Ga 57 (4 O) 2.91 0.30 0.14", "O 87 (InGa2Zn, was InGa2) 2.98 0.97 0.52", "O 93 (InGaZn) 3.13 -0.08 0.32", "Ga 38 (4 O) 3.19 -0.18 0.47", "O 166 (In2Ga2) 3.41 0.43 0.08", "O 72 (InGaZn) 3.60 -0.35 0.05", "O 101 (InGa2Zn) 3.68 0.93 0.40", "In 10 (6 O) 3.70 0.17 -0.08", "Ga 44 (4 O) 3.75 0.33 0.36", "O 102 (InGaZn) 3.77 -0.86 0.02", "Zn 69 (4 O) 3.89 0.68 0.17", "O 151 (In2GaZn) 3.96 1.06 0.36"]}, "initial-state_shifts_in_r²SCAN_of_the_cell's_101_O": {"mean_change_from_the_perfect_film_of_the_13_within_4_Å_eV": 0.35, "greatest_eV": {"here": 1.14, "at_the_same_sites_in_the_perfect_film": 0.97}, "number_over_+0.8_eV": {"here": 7, "at_the_same_sites_in_the_perfect_film": 3}}, "rough_addition_to_the_shifts_beside_the_defect_if_it_were_alone,_with_no_background_or_free_carriers,_as_a_point_charge_in_the_film's_calculated_static_permittivity_eV": 0.18, "mean_seconds_for_one_hole_on_16_vCPUs,_with_the_last_two_starting_from_r²SCAN's_orbitals": {"the start in PBEsol": 230, "r²SCAN": 380, "LAK": 616, "HSE06": 2754}, "run_times": ["r²SCAN ground state, with core levels and field gradients, in VASP, 2 runs (174 atoms): 671 to 704 s each on 16 vCPUs (AMD EPYC, Intel Xeon).", "single points with a core hole in r²SCAN, then LAK, then HSE06, in VASP, 2 runs (174 atoms): 3,535 to 4,426 s each on 16 vCPUs (AMD EPYC, Intel Xeon).", "LAK ground state, with core levels and field gradients, in VASP (174 atoms): 1,021 s on 16 vCPUs (AMD EPYC).", "HSE06 ground state, with core levels and field gradients, in VASP (174 atoms): 3,178 s on 16 vCPUs (Intel Xeon)."]}